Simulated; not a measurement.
{"formula": "C10H14O", "space_group": "Cmc2_1", "property": "band gap", "method": {"name": "HSE06, without phonons or spin–orbit coupling, but for the values that name the coupling", "program": "dft", "known_error": "In our tests on crystals of molecules or rare-gas atoms, HSE06's gap was 2 to 4.6 eV narrower than our G₀W₀'s and 3.8 narrower than one measured band gap, though 0.3 above one edge of absorption."}, "notes": ["Coordinates of k are in the reciprocal axes of the conventional cell."], "values": {"band_gap_eV": 5.18, "gap_type": "direct", "valence_top_at": "zone-boundary point k = (0, 1, 0)", "conduction_bottom_at": "zone-boundary point k = (0, 1, 0)", "least_direct_gap_eV": 5.18, "band_gap_with_spin_orbit_eV": 5.18}, "structure": {"cell": {"a": 6.776, "b": 10.485, "c": 10.329}, "sites": [["C", "4a", 0, 0.084, 0], ["C", "4a", 0, 0.1226, 0.143], ["C", "4a", 0, 0.2683, 0.1528], ["C", "4a", 0, 0.3336, 0.8788], ["C", "8b", 0.1842, 0.137, 0.9329], ["C", "8b", 0.1839, 0.3222, 0.0865], ["C", "8b", 0.1854, 0.284, 0.9423], ["H", "4a", 0, 0.0201, 0.492], ["H", "4a", 0, 0.2987, 0.2542], ["H", "8b", 0.131, 0.0841, 0.1913], ["H", "8b", 0.1823, 0.2157, 0.6321], ["H", "8b", 0.1816, 0.3993, 0.4792], ["H", "8b", 0.1887, 0.1062, 0.8317], ["H", "8b", 0.1864, 0.426, 0.0972], ["H", "8b", 0.1869, 0.1757, 0.3923], ["O", "4a", 0, 0.4046, 0.7852]], "relaxed_in": "r²SCAN+rVV10", "starting_structure": "a measured one from the Crystallography Open Database"}, "ground_state": {"method": "r²SCAN+rVV10", "program": "dft", "energy_above_hull_meV_per_atom": 91, "band_gap_eV": 3.84, "magnetic_order": "none"}, "notes_on_the_results": {"notes": ["Spin–orbit coupling doesn't change the gap in r²SCAN on this structure, and so is taken not to change HSE06's.", "The remaining notes are on the crystal's structure and ground state.", "Its volume ends 8% smaller than in the measured structure from which it began. The calculation leaves out thermal and zero-point expansion."]}, "run_times": {"this_property": ["HSE06 single point with band energies (50 atoms, 18 k-points, bands at 4 k-points): 22 s on 16 vCPUs (AMD EPYC).", "r²SCAN single point (50 atoms, 32 k-points): 11 s on 4 vCPUs (AMD EPYC).", "r²SCAN single point (50 atoms, 108 k-points): 10 s on 16 vCPUs (AMD EPYC).", "r²SCAN single point with band energies, 2 runs (50 atoms, 32 k-points): 6 s (bands at 4 k-points) and 18 s (bands at 54 k-points) on 16 vCPUs (AMD EPYC).", "r²SCAN+SOC single point with band energies (50 atoms, 32 k-points, with a search for the band edges over many further k-points): 60 s on 16 vCPUs (AMD EPYC).", "Together these used 32 vCPU-minutes.", "Of these, the runs added for a study of the band edges with spin–orbit coupling (methods run: r²SCAN, r²SCAN+SOC) used 26 vCPU-minutes.", "A calculation may also rest on runs that weren't added for it."]}}